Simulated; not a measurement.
{"formula": "AgBO2", "space_group": "C2/c", "property": "Bader charges", "method": {"name": "r²SCAN+rVV10, with Bader's analysis of the density", "program": "our DFT code", "known_error": "In our tests on over 100 crystals, our DFT code's and VASP's mean charges of an element differed by 0.01 e in the median, and by about 0.3 e at most, in perchlorates, where our DFT code's match a calculation with all the electrons."}, "notes": ["A Bader charge is not an oxidation state: in a salt it's usually smaller, and in an alloy it also counts how the atoms share the space.", "Our own script averages the atoms' charges, and gives any maximum of the density on a bond between two like atoms of a non-metal or metalloid to those atoms.", "The remaining notes are on the crystal's structure and ground state.", "r²SCAN+rVV10 puts Cu's and Ag's filled d levels too high, so such a compound's gap is typically 0.8 to 1.5 eV too narrow, and can close."], "caution": "The crystal's structure or ground state is in some doubt; see the notes after the results.", "structure": {"cell": {"a": 6.25, "b": 8.13, "c": 4.022, "beta": 110.76}, "sites": [["Ag", "4e", 0, 0.1245, 0.25], ["B", "4e", 0, 0.5022, 0.25], ["O", "8f", 0.1294, 0.4054, 0.5698]], "relaxed_in": "r²SCAN+rVV10", "starting_structure": "a calculated one from the Alexandria database"}, "values": {"mean_charges_e": {"Ag": 0.65, "B": 2.42, "O": -1.53}, "mean_basin_volumes_Å3": {"Ag": 20.3, "B": 1.2, "O": 13.1}}, "ground_state": {"method": "r²SCAN+rVV10", "program": "our DFT code", "energy_above_hull_meV_per_atom": 87, "magnetic_order": "none"}, "notes_on_the_results": {"notes": ["The remaining notes are on the crystal's structure and ground state.", "Another structure of this formula, one from the Materials Project in space group Pbcn, lies 85 meV per atom below the crystal."]}, "run_times": {"this_property": ["Our DFT code, r²SCAN+rVV10 single point with Bader charges (8 atoms, 441 k-points): 25 s on 4 vCPUs (AMD EPYC)."]}}